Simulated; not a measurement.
{"formula": "Y6Ru5Rh", "space_group": "Cmmm", "property": "core-level binding energy in X-ray photoemission", "of": {"line": "Rh 3d5/2"}, "method": {"name": "HSE06 without the valence electrons' spin–orbit coupling, with a core electron lifted to the Fermi level on one atom in a supercell of 48 atoms, and the valence electrons relaxed (ΔSCF)", "program": "dft", "known_error": "In our tests without moments, this calculation in HSE06 put 15 measured lines of elements past Ti too low by 0.4 to 2.8 eV, so only differences between one element's crystals should be set against measurements."}, "notes": ["The energies are the calculation's own, with no measured line to set their scale. In the supercell, the DFT code's search for a lower state of the electrons was off. Satellites, vibrations and surfaces are left out."], "structure": {"cell": {"a": 4.799, "b": 14.394, "c": 6.797}, "sites": [["Y", "4k", 0, 0, 0.2484], ["Y", "8n", 0, 0.3326, 0.2491], ["Ru", "2b", 0.5, 0, 0], ["Ru", "4i", 0, 0.166, 0], ["Ru", "4j", 0, 0.1664, 0.5], ["Rh", "2c", 0.5, 0, 0.5]], "relaxed_in": "r²SCAN", "starting_structure": "a calculated one from the Alexandria database"}, "values": {"binding_energy_from_the_fermi_level_eV": 304.71, "counted_from": "the Fermi level"}, "ground_state": {"method": "r²SCAN", "program": "dft", "energy_above_hull_meV_per_atom": 21, "magnetic_order": "none"}, "notes_on_the_results": {"notes": ["The same calculation in plain r²SCAN gives 306.85 eV. Part of that difference is the core's own, and alike in all of the element's crystals."]}, "run_times": {"this_property": ["HSE06 single point (12 atoms, 96 k-points): 36 s on 16 vCPUs (AMD EPYC).", "HSE06 ΔSCF core-level binding energy from a ground state and a spin-polarised core-hole run (48 atoms, 24 k-points): 45 min on 32 vCPUs (Intel Xeon).", "r²SCAN single point (12 atoms, 96 k-points): 22 s on 4 vCPUs (Intel Xeon).", "r²SCAN ΔSCF core-level binding energy from a ground state and a spin-polarised core-hole run (48 atoms, 24 k-points): 92 s on 16 vCPUs (AMD EPYC).", "Together these used 25 vCPU-hours."]}}